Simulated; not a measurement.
{"formula": "Li4InTaO6", "space_group": "C2", "property": "electric field gradients and quadrupole couplings", "method": {"name": "r²SCAN", "program": "dft", "known_error": "In our tests on 74 crystals, 83 quadrupole couplings of various elements lay typically 10% from the measured ones, and within 25% four times in five, though small ones can be far off."}, "notes": ["The gradients are for atoms at rest. Vzz is the tensor's principal value of largest size. A coupling is the size of eQVzz/h, for the isotope's tabulated quadrupole moment Q (Stone, IAEA, INDC(NDS)-0833, 2021). A site's number counts its element's sites in the structure's order.", "Spin–orbit coupling is left out, which can move the gradients at and beside In and Ta. In our tests it moved some heavy elements' by next to nothing, and Bi's in Bi₂Se₃ by over half.", "The remaining notes are on the crystal's structure and ground state.", "In a wide-gap oxide of Ti, V, Nb, Ta, Mo or W, the gap in r²SCAN is typically 0 to 15% below the measured edge of absorption, by our tests."], "caution": "Some of these results are doubtful; see the notes after them.", "values": {"sites": {"Li1": {"Vzz_1e21_V_per_m2": 0.109, "asymmetry": 0.09, "isotope": "7Li", "quadrupole_coupling_size_MHz": 0.106, "highest_NQR_line_MHz": 0.053}, "Li2": {"Vzz_1e21_V_per_m2": 0.087, "asymmetry": 0.15, "isotope": "7Li", "quadrupole_coupling_size_MHz": 0.084, "highest_NQR_line_MHz": 0.042}, "Li3": {"Vzz_1e21_V_per_m2": -0.08, "asymmetry": 0.46, "isotope": "7Li", "quadrupole_coupling_size_MHz": 0.078, "highest_NQR_line_MHz": 0.04}, "Li4": {"Vzz_1e21_V_per_m2": -0.03, "asymmetry": 0.92, "isotope": "7Li", "quadrupole_coupling_size_MHz": 0.029, "highest_NQR_line_MHz": 0.017}, "In": {"Vzz_1e21_V_per_m2": 3.41, "asymmetry": 0.48, "Vzz_axis": "at 62° to its shortest bond (to O)", "isotope": "115In", "quadrupole_coupling_size_MHz": 63.6, "highest_NQR_line_MHz": 10.4}, "Ta": {"Vzz_1e21_V_per_m2": -3.56, "asymmetry": 0.08, "isotope": "181Ta", "quadrupole_coupling_size_MHz": 273, "highest_NQR_line_MHz": 58.4}, "O1": {"Vzz_1e21_V_per_m2": 2.93, "asymmetry": 0.21, "isotope": "17O", "quadrupole_coupling_size_MHz": 1.81, "highest_NQR_line_MHz": 0.539}, "O2": {"Vzz_1e21_V_per_m2": 2.82, "asymmetry": 0.37, "isotope": "17O", "quadrupole_coupling_size_MHz": 1.75, "highest_NQR_line_MHz": 0.511}, "O3": {"Vzz_1e21_V_per_m2": 2.67, "asymmetry": 0.21, "isotope": "17O", "quadrupole_coupling_size_MHz": 1.65, "highest_NQR_line_MHz": 0.492}}}, "structure": {"cell": {"a": 5.314, "b": 9.182, "c": 5.205, "beta": 110.08}, "sites": [["Li", "2a", 0, 0, 0], ["Li", "2a", 0, 0.3103, 0], ["Li", "2a", 0, 0.6444, 0], ["Li", "2b", 0, 0.1534, 0.5], ["In", "2b", 0, 0.8212, 0.5], ["Ta", "2b", 0, 0.4864, 0.5], ["O", "4c", 0.2318, 0.4878, 0.2692], ["O", "4c", 0.2292, 0.6441, 0.7399], ["O", "4c", 0.235, 0.3357, 0.737]], "relaxed_in": "r²SCAN", "starting_structure": "a calculated one from the Open Quantum Materials Database"}, "ground_state": {"method": "r²SCAN", "program": "dft", "energy_above_hull_meV_per_atom": 47, "magnetic_order": "none"}, "notes_on_the_results": {"notes": ["By Löwdin's projections, In's p orbital along the axis of Vzz holds 0.43 electrons, and the two across it 0.44 each on average. These counts move charge from anions to cations, so they compare only between sites with like neighbours, and to about 0.03 electron. In our tests an imbalance of under 0.2 electron followed the gradient poorly.", "Where the asymmetry is near 1, Vzz's sign and axis say little."]}, "run_times": {"this_property": ["r²SCAN single point with electric field gradients (12 atoms, 288 k-points): 28 s on 4 vCPUs (Intel Xeon).", "r²SCAN single point (12 atoms, 288 k-points): 40 s on 4 vCPUs (Intel Xeon).", "Together these used 4.5 vCPU-minutes."]}}